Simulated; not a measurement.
{"fragment": "CCH2CH2CCCH2CHC", "formula": "C8H7", "face": "Ru(0001)", "about": "Part of a network of reactions for the thermal atomic layer deposition of Ru on itself. The slab was cut from the crystal at rev-vdW-DF2's lattice (a = 2.711, c = 4.276 Å), and is 6.4 Å thick, with its lowest 50% of atoms held. In rev-vdW-DF2's tests of this slab with Cl, CO and an adatom, a finer k-mesh than the energies' moved an energy of adsorption by up to 0.01 eV (0.5%), a wider cell (where the site was the same) by 0.01 eV (0.6%), and more held layers by 0.07 eV (3.3%), where the percentages are of those energies' mean size.", "method": "Plane-wave PAW DFT. rev-vdW-DF2 made the structures and vibrations, from starts that learned potentials proposed, and r²SCAN+rVV10, optB88-vdW and RPBE are single points on those structures. optB88-vdW is close kin to rev-vdW-DF2, so their agreement shows little, and RPBE has no dispersion, so it binds large fragments too weakly. A star marks what is adsorbed. Each fragment is alone in its cell on a clean face, where a film that grows is crowded and rough. Energies are electronic, with no zero-point energy unless they say so. The slab is Ru64, with its lowest 32 atoms held, in a cell of 1.02 nm² by 22.5 Å, with a dipole correction. Its k-mesh is 2×2 shifted for structures and 3×3 shifted for energies, which are extrapolated from a Gaussian smearing of 0.2 eV. Each energy had a search for lower electronic states. rev-vdW-DF2's also tested for a magnet, and the other methods have spin only where it found one. Free molecules and solids were relaxed in rev-vdW-DF2 too, in cells and meshes of their own, and each method has one cutoff for them and the slab. Atoms count as bonded within 1.22 times the sum of their covalent radii plus 0.1 Å, and hollows of different stacking aren't told apart. Wavenumbers are with the slab held still, so by the reduced mass the stretch of a bond to one of its atoms is too low, by up to about half where that atom is much the lighter.", "search": "The learned potential PET-MAD relaxed 112 starts, which were made by docking it at random sites. It then tried 96 changes to the lowest. Another learned potential relaxed 144 more starts. DFT relaxed 5 of the proposed structures.", "known_errors": ["Against 9 binding energies of H, O and small molecules on Ru, Rh and Ir, derived from measurements, the mean absolute error was 0.33 eV (29% of the mean size) in rev-vdW-DF2, 0.49 (43%) in r²SCAN+rVV10, 0.33 (29%) in optB88-vdW and 0.29 (25%) in RPBE. In rev-vdW-DF2, all of them were too strong. RPBE's error is mostly that of NH₃ and two alkanes, which it binds too weakly or not at all. In rev-vdW-DF2, 7 differences between them of over 0.2 eV (0.61 on average) were 25% off, and 100% had the right sign. So rev-vdW-DF2 missed our pass mark (0.2 eV and 25%, with differences under 50% off and 85% right in sign). Trends between faces are barely tested. No measured case had a halogen, a precursor or a large ligand, or was on Mo or a compound.", "A random 75 early fragments were searched again, about three times as hard and from another seed. In rev-vdW-DF2 that found a state over 0.1 eV lower (3% of a mean formation energy) in 6 of them, by at most 0.8 eV. The larger ones among them had had about 50 to 65 starts on PET-MAD, where later ones have 112."], "first_starts_that_became_something_else_on_PET-MAD": {"CCHCH2CCCH2CHC* + H*": 5, "CHCCH2CCCH2CHC* + H*": 2, "cyclo[CCCH(CHC)CHCH2CH2]*": 1, "[C][CH][CH2][C]1[C]2[CH2][CH2][C]12*": 1, "others": 2}, "formation_energy_eV": {"reaction": "8 CH4(g) → CCH2CH2CCCH2CHC* + 12.5 H2(g)", "rev-vdW-DF2": 6.12, "r²SCAN+rVV10": 6.91, "optB88-vdW": 6.33, "RPBE": 9.03, "range": "2.91 eV, 41% of their mean size (0.79 eV without RPBE)", "signs": "agree"}, "in_rev-vdW-DF2": {"bonded": "C to 3 Ru (×2); C to 1 Ru; C to 2 Ru (×2)", "bonds_to_the_slab_Å": {"C1–Ru(s)": [1.96, 2.03, 2.1], "C2–Ru(s)": [2.27], "C7–Ru(s)": [2.03, 2.3], "C8–Ru(s)": [2.06, 2.31], "C15–Ru(s)": [1.96, 2.03, 2.07]}, "own_bonds_Å": {"C1–C2": 1.42, "C2–C4": 1.51, "C4–C7": 1.51, "C7–C8": 1.38, "C8–C9": 1.51, "C9–C12": 1.54, "C12–C15": 1.5}, "bader_charge_e": -1.26, "bader_charges_e": {"C1": -0.49, "C2": -0.09, "C4": 0.06, "C7": -0.25, "C8": -0.23, "C9": 0.05, "C12": 0.05, "C15": -0.49}, "work_function_eV": {"clean": 5.3, "with_it": 4.38}, "d_band_centre_of_the_bonded_atoms_when_clean_eV": -1.46, "largest_move_of_a_slab_atom_Å": 0.26, "wavenumbers_cm-1": "89 129 180 217 265 297 326 344 369 373 391 456 488 548 651 658 704 771 798 898 928 934 951 988 1040 1069 1108 1118 1157 1181 1219 1225 1262 1337 1393 1408 1411 1439 2874 2919 2928 2952 2957 2969 3030", "poses_and_their_eV_above_it_on_the_structures_mesh": [["C to 3 Ru (×2); C to 1 Ru; C to 2 Ru (×2)", 0.0], ["C to 3 Ru (×2); C to 1 Ru; C to 2 Ru (×2)", 0.04], ["C to 3 Ru (×2); C to 1 Ru; C to 2 Ru (×2)", 0.21], ["C to 3 Ru (×2); C to 1 Ru; C to 2 Ru (×2)", 0.29], ["C to 3 Ru (×4); C to 1 Ru", 0.3]], "structure_Å": "C1 0.00 0.00 1.31; C2 0.10 1.09 2.22; H3 -0.78 1.44 2.76; C4 1.47 1.28 2.82; H5 1.55 0.74 3.78; H6 1.67 2.35 3.02; C7 2.44 0.74 1.79; C8 3.17 -0.42 1.89; C9 3.33 -1.28 3.12; H10 3.77 -0.68 3.93; H11 2.34 -1.62 3.47; C12 4.22 -2.48 2.77; H13 5.24 -2.35 3.18; H14 3.83 -3.43 3.16; C15 4.31 -2.52 1.27; Ru(s) -1.28 -0.82 0.07; Ru(s) 0.15 1.65 0.02; Ru(s) 1.57 -0.72 0.25; Ru(s) 2.90 1.63 0.03; Ru(s) 4.25 -0.77 0.16; Ru(s) 2.81 -3.17 0.07; Ru(s) 5.69 -3.18 0.04"}, "run_times": ["a search for a fragment's poses with the learned potential PET-MAD (79 atoms): 603 s on 16 vCPUs (Intel Xeon).", "relaxations with a learned potential, and not DFT (79 atoms): 26 s on one shared H100.", "rev-vdW-DF2 relaxation of a slab, 6 runs (64 to 79 atoms): 29 to 280 s each on 16 vCPUs (AMD EPYC, Intel Xeon).", "rev-vdW-DF2 single point on a slab, with a search for lower electronic states, 3 runs (64 to 79 atoms): 16 to 310 s each on 16 vCPUs (AMD EPYC).", "r²SCAN+rVV10 single point on a slab, with a search for lower electronic states, 2 runs (64 to 79 atoms): 130 to 328 s each on 16 vCPUs (AMD EPYC, Intel Xeon).", "optB88-vdW single point on a slab, with a search for lower electronic states, 2 runs (64 to 79 atoms): 32 to 46 s each on 16 vCPUs (AMD EPYC).", "RPBE single point on a slab, with a search for lower electronic states, 2 runs (64 to 79 atoms): 24 to 42 s each on 16 vCPUs (AMD EPYC).", "rev-vdW-DF2 force constants of an adsorbate by finite differences in the DFT code, 3 runs (79 atoms): 349 to 1,340 s each on 16 vCPUs (AMD EPYC, Intel Xeon)."]}